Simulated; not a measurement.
{"title": "NH₃ replacing Cl on (*Ge)₃GeCl, on Ge(111), with one Cl on each top Ge atom", "sort": "exchange of an end group", "process": "chemical etching, by neutral molecules or atoms in a vacuum, with no ions, light or solvent", "equation": "(*Ge)₃GeCl + NH₃(g) → (*Ge)₃Ge(NH₂) + HCl(g)", "notation": "A star marks an atom that is bound to the rest of the solid, a dot a dangling bond, and (g) one molecule or atom in the gas.", "surface": "Ge(111), with one Cl on each top Ge atom.", "molecules": ["NH₃, ammonia"], "series": [{"series": "A molecule breaks one of a surface atom's bonds (the proton's relay: none; the surface: Ge(111), with one Cl on each top Ge atom; the site: 1; the bond: to Cl; the atom's end groups: Cl; the atom's bonds to the solid: 3)", "what_changes": "the etchant", "here": "NH₃"}, {"series": "A molecule breaks one of a surface atom's bonds (the etchant: NH₃; the proton's relay: none; the atom's end groups: Cl; the atom's bonds to the solid: 3; the kind of bond: an end group's)", "what_changes": "the surface and its site", "here": "Ge(111), with one Cl on each top Ge atom; site 1; (*Ge)₃GeCl; bond to Cl"}, {"series": "A molecule breaks one of a surface atom's bonds (the etchant: NH₃; the proton's relay: none; the surface: Ge(111), with one X on each top Ge atom; the site: 1; the bond: to X; the atom's end groups: X; the atom's bonds to the solid: 3)", "what_changes": "the halogen X", "here": "Cl"}], "method": {"slab": "The slab was cut from the bulk crystal, with 3 bilayers and an H-capped back. The lowest bilayer and its H are held. For this record DFT relaxed all but the 27 held atoms of the slab's 72 (Ge₅₄H₉Cl₉), in a periodic cell of 12.00 by 12.00 Å at 120° (1.25 nm²) that is 27.5 Å high. The cell's sides and the held atoms' places were set beforehand, with our DFT code, another plane-wave PAW code.", "dft": "Plane-wave PAW DFT in VASP 6.6.1, with a cutoff of 500 eV, a 2×2 mesh of k-points shifted from Γ by 0.5 and 0.5 of a step, Gaussian smearing of 0.01 eV and a dipole correction. Each gas is one molecule in a box, at the same cutoff. The PAW datasets are VASP's Cl_h, Ge_GW, Ge_d, H_GW and N_GW_new, whose projectors are applied in real space on slabs. Of an element's two, the one with the d shell as valence is for its atoms in the bonds that the search named, those that leave, those bound to N, O or F before the step, and a gas's. Structures were converged on r²SCAN+rVV10's own forces, to 0.03 eV/Å unless a doubt says otherwise, by our optimiser, in which a learned potential only chooses the next point. Each energy is then a single point from a fresh start, with its total moment held at a whole number. Where a closed shell on a slab had orbitals that polarise easily, or a narrow gap, a start with opposed moments was tried too, and a triplet if that won, if the gap was narrow or, in r²SCAN+rVV10, if one atom had filled and empty levels close together. A molecule with a small gap was tried at other total moments. Other methods began from r²SCAN+rVV10's moments, and on a slab kept an open shell's total. The lowest state is given, and that search can miss a lower one. The values in HSE06-D3(BJ), rev-vdW-DF2 and RPBE are such single points on r²SCAN+rVV10's structures, and not those methods' own minima or saddles. RPBE has no dispersion term, so can put a state that dispersion binds, as it does a large adsorbed molecule, far too high. Short launches in RPBE start each run, seed its spins, and print the charges of r²SCAN+rVV10's orbitals, which they then hold still. Their energies and forces, of which VASP can warn, aren't used. HSE06's exact exchange is on VASP's coarser grid (PRECFOCK = Fast), which by an estimate puts about 1% of such cases off by 0.02 to 0.05 eV, or over 10% of a small value.", "search": "Paths were searched with the potential PET-MAD (PET-MAD-S 1.6, learned from r²SCAN without spin), with D3(BJ) added. From 1 choice of reacting atoms it relaxed 104 poses with the bonds half made, tried to climb from 11 of them to saddles, and drove the bonds from 26 other starts, and found 2 paths, repeats included. 2 of the lowest paths were then tried in DFT. The record gives one that runs downhill from the gas if there is one, and otherwise the lowest, preferring those without side reactions. Each saddle has a negative curvature in DFT, and was followed down on both sides. A lower path, or another reaction altogether, may exist. Any barrier between the gas and the path's start wasn't searched for in DFT. Beside those counts, a second search from 29 new starts, with another learned potential, offered DFT one further path. The path that is given came from it. The lowest product was also sought by a second search, from new starts.", "clusters": "A value “on a cluster” is the slab's in HSE06-D3(BJ), plus the named method's less HSE06-D3(BJ)'s on H24ClGe13N, which is cut from each structure around the reacting atoms, with H on its 21 cut bonds. A gas is its own cluster. Those runs are PySCF's, all-electron and scalar-relativistic (X2C), with density fitting and no counterpoise correction. The functionals are in x2c-TZVPPall with added diffuse functions, and the VV10 and rVV10 terms are evaluated on densities that were converged without them. Whatever the cluster leaves out, such as most of a molecule's binding by dispersion, stays the hybrid's. As a test of the cut, the change from r²SCAN+rVV10 to HSE06-D3(BJ) in the barrier differs by 0.01 eV between cluster and slab, or 1% of that value. In six steps of deposition, ωB97M-V's values on a cluster lay a mean 0.07 eV (6%) from its values on the whole slab in our DFT code, mostly binding more, and 0.19 eV (25%) for one adsorption.", "zero_point_terms": "They are harmonic, from the vibrations of 9 atoms at and around the reacting bonds, with all the others held. DFT's are from central differences of 0.03 Å, which soften the turning of an X–H, so that a free H₂'s or HF's reads up to about 200i cm⁻¹. "}, "known_errors": ["Where 17 saddles from the same search were set against experiments, mostly for small molecules on silicon and metals, r²SCAN+rVV10's energy from the gas was off by 0.38 eV on average (70% of their mean size), and too low in 16. Against seven measured activation energies of eliminations from silanes, halodisilanes and germanes in the gas, r²SCAN+rVV10 with zero-point terms was off by 0.18 eV on average (8%), and missed our mark on the changes between like reactions (0.28 eV off, or about 100% of their mean size). On those molecules ωB97M-V (7%) and CCSD(T) (5%) met our marks. The highest step of one atom's removal didn't predict the measured activation energies of eight whole etches of Si and SiO₂, and missed our mark. Three of those, all by halogens or their atoms, had a stage for which no path to a stable product was found, and the other five were off by 0.8 eV on average (about 80%). These checks, and any counts of repeated searches, are from calculations in our DFT code, another code. The quickest 26 of 28 steps that were searched afresh in both codes had the same sort of outcome, though in one a search found only a part of the path. Their r²SCAN+rVV10 barriers and other energies differed by a mean 0.018 eV (under 2%), and by at most 0.05 eV but for two reaction energies (0.13 and 0.28 eV), whose searches probably found different products. The other 2 weren't compared.", "In a random 44 steps with a whole barrier, a harder search from another seed moved that by a mean 0.04 eV (3%), and lowered no highest saddle by over 0.05 eV, but in two it found only a barrier 0.3 or 0.5 eV (5 or 48%) higher. Of eight with a partial or stray path, it lowered one by 1.05 eV (75% of those barriers' mean). Of 11 with no barrier, it gave a saddle in one. ", "Energies are electronic ones, extrapolated to no smearing, with no zero-point, thermal or entropy terms and no spin–orbit coupling. They hold for this slab and coverage, and the slab's size wasn't varied for this case."], "doubts": ["Some of these results are doubtful; see the notes after them."], "reacting_bonds": {"mechanism_searched": "The reacting Ge atom gains NH₂, and the Cl atom from which it parts gains H.", "site_and_mechanism": "directly", "bonds_to_form": ["Ge46–N73", "Cl64–H74"], "bonds_to_break": ["N73–H74", "Ge46–Cl64"]}, "outcome": "Three saddles were found on the path. The step's largest rise is from the adsorbed complex to the products apart.", "values": [{"quantity": "barrier", "definition": "The energy of saddle 3 less that of the adsorbed complex. It's the path's largest rise from a minimum to a later saddle. The path itself starts 0.19 eV above the latter, and no barrier between those two was calculated. Each method takes its own largest such value, among the sound states that it calculated, so in rev-vdW-DF2 it's from intermediate 3 to saddle 3; and in RPBE it's from the adsorbed complex to saddle 2.", "eV": {"r²SCAN+rVV10": 0.68, "HSE06-D3(BJ)": 0.73, "rev-vdW-DF2": 0.82, "RPBE": 1.09, "ωB97M-V on a cluster": 0.85}, "agreement": "The slab's 3 methods with dispersion span 0.14 eV, or 21% of r²SCAN+rVV10's value.", "zero_point_term_to_add_eV": {"r²SCAN+rVV10": -0.07}}, {"quantity": "saddle's energy from the gas", "definition": "The energy of saddle 3 less that of the reactants apart. It's negative where the saddle lies below the gas's level. Each method takes its own largest such value, among the sound states that it calculated, so in RPBE it's from the reactants apart to saddle 2.", "eV": {"r²SCAN+rVV10": 0.54, "HSE06-D3(BJ)": 0.6, "rev-vdW-DF2": 0.54, "RPBE": 1.15, "ωB97M-V on a cluster": 0.73}, "agreement": "The slab's 3 methods with dispersion agree on the sign, and span 0.06 eV, or 11% of r²SCAN+rVV10's value. RPBE, without dispersion, has the same sign as r²SCAN+rVV10.", "zero_point_term_to_add_eV": {"r²SCAN+rVV10": -0.04}}, {"quantity": "reverse barrier", "definition": "The energy of saddle 2 less that of intermediate 3. It's the largest such rise on the way back from the path's end.", "eV": {"r²SCAN+rVV10": 0.42, "HSE06-D3(BJ)": 0.47, "rev-vdW-DF2": 0.56, "RPBE": 0.61, "ωB97M-V on a cluster": 0.47}, "agreement": "The slab's 3 methods with dispersion span 0.14 eV, or 33% of r²SCAN+rVV10's value.", "zero_point_term_to_add_eV": {"r²SCAN+rVV10": 0.01}}, {"quantity": "largest rise", "definition": "Each method's own largest rise from one state to a later one, between the reactants and the products, among the states that it calculated. In r²SCAN+rVV10 it's from the adsorbed complex to the products apart.", "eV": {"r²SCAN+rVV10": 0.73, "HSE06-D3(BJ)": 0.75, "rev-vdW-DF2": 0.87, "RPBE": 1.15, "ωB97M-V on a cluster": 0.85}, "agreement": "The slab's 3 methods with dispersion span 0.14 eV, or 19% of r²SCAN+rVV10's value.", "zero_point_term_to_add_eV": {"r²SCAN+rVV10": -0.11}}, {"quantity": "adsorption energy", "definition": "The energy of the adsorbed complex less that of the reactants apart. It's negative where the gas binds, before it reacts. Only places near the reacting sites were searched.", "eV": {"r²SCAN+rVV10": -0.14, "HSE06-D3(BJ)": -0.13, "rev-vdW-DF2": -0.12, "RPBE": 0.06, "ωB97M-V on a cluster": -0.12}, "agreement": "The slab's 3 methods with dispersion agree on the sign, and span 0.02 eV, or 14% of r²SCAN+rVV10's value. RPBE, without dispersion, has the opposite sign to r²SCAN+rVV10.", "zero_point_term_to_add_eV": {"r²SCAN+rVV10": 0.03}}, {"quantity": "reaction energy", "definition": "The energy of the products apart less that of the reactants apart. It's negative where the step releases energy. The surface after was relaxed from this path's end, and may not be in its lowest form.", "eV": {"r²SCAN+rVV10": 0.6, "HSE06-D3(BJ)": 0.62, "rev-vdW-DF2": 0.59, "RPBE": 0.58, "ωB97M-V on a cluster": 0.58}, "agreement": "The slab's 3 methods with dispersion agree on the sign, and span 0.03 eV, or 5% of r²SCAN+rVV10's value. RPBE, without dispersion, has the same sign as r²SCAN+rVV10.", "zero_point_term_to_add_eV": {"r²SCAN+rVV10": -0.09}}, {"quantity": "reaction energy before anything leaves", "definition": "The energy of the path's end less that of the reactants apart.", "eV": {"r²SCAN+rVV10": 0.31, "HSE06-D3(BJ)": 0.33, "rev-vdW-DF2": 0.32, "RPBE": 0.56, "ωB97M-V on a cluster": 0.36}, "agreement": "The slab's 3 methods with dispersion agree on the sign, and span 0.02 eV, or 6% of r²SCAN+rVV10's value. RPBE, without dispersion, has the same sign as r²SCAN+rVV10.", "zero_point_term_to_add_eV": {"r²SCAN+rVV10": -0.02}}, {"quantity": "desorption energy of what leaves", "definition": "The energy of the products apart less that of the path's end. It includes the surface's relaxation afterwards, and no barrier to it was searched for.", "eV": {"r²SCAN+rVV10": 0.29, "HSE06-D3(BJ)": 0.3, "rev-vdW-DF2": 0.27, "RPBE": 0.02, "ωB97M-V on a cluster": 0.22}, "agreement": "The slab's 3 methods with dispersion agree on the sign, and span 0.03 eV, or 10% of r²SCAN+rVV10's value.", "zero_point_term_to_add_eV": {"r²SCAN+rVV10": -0.07}}], "rate_constants": {"about": "log₁₀ of rates in s⁻¹ over one saddle at one site, by harmonic transition-state theory. Each takes its method's energies, and r²SCAN+rVV10's quantum vibrations of the atoms that the zero-point terms cover, with those under 50 cm⁻¹ raised to that. The spread is that of the methods with dispersion. It isn't the whole error, since tunnelling, other paths, anharmonic motion and the other atoms' entropy are left out. None is given where a barrier is too low for the theory, or from a molecule that the method binds by under 3kT. They haven't been checked against measurements, and aren't rates of growth or etching.", "tables": [{"of": "From the gas over saddle 3. It's for a free site and an ideal gas at 1 Torr, and holds while adsorbed molecules mostly desorb again. None is given where they would mostly fill the site. In RPBE another of the path's rises is larger, so there the step can be slower than this.", "rates": [{"celsius": 25, "log10_per_second": {"r²SCAN+rVV10": -6.5, "HSE06-D3(BJ)": -7.5, "rev-vdW-DF2": -6.4, "RPBE": -15.8, "ωB97M-V on a cluster": -9.7}, "spread_in_decades": 3.3}, {"celsius": 250, "log10_per_second": {"r²SCAN+rVV10": -3.0, "HSE06-D3(BJ)": -3.6, "rev-vdW-DF2": -3.0, "RPBE": -8.3, "ωB97M-V on a cluster": -4.8}, "spread_in_decades": 1.8}, {"celsius": 600, "log10_per_second": {"r²SCAN+rVV10": -1.0, "HSE06-D3(BJ)": -1.4, "rev-vdW-DF2": -1.0, "RPBE": -4.2, "ωB97M-V on a cluster": -2.1}, "spread_in_decades": 1.1}]}, {"of": "From the adsorbed complex over saddle 3. The molecule can desorb instead, so this doesn't rank gases by how readily they react. In rev-vdW-DF2 another of the path's rises is larger, so there the step can be slower than this.", "rates": [{"celsius": 25, "log10_per_second": {"r²SCAN+rVV10": 0.0, "HSE06-D3(BJ)": -0.9, "rev-vdW-DF2": 0.5, "RPBE": null, "ωB97M-V on a cluster": -2.9}, "spread_in_decades": 3.4}]}, {"of": "Backwards from intermediate 3 over saddle 2. The molecule can desorb instead, so this doesn't rank gases by how readily they react. ", "rates": [{"celsius": 25, "log10_per_second": {"r²SCAN+rVV10": 5.2, "HSE06-D3(BJ)": 4.4, "rev-vdW-DF2": 2.9, "RPBE": null, "ωB97M-V on a cluster": 4.3}, "spread_in_decades": 2.3}, {"celsius": 250, "log10_per_second": {"r²SCAN+rVV10": 8.4, "HSE06-D3(BJ)": 7.9, "rev-vdW-DF2": 7.0, "RPBE": null, "ωB97M-V on a cluster": 7.9}, "spread_in_decades": 1.4}, {"celsius": 600, "log10_per_second": {"r²SCAN+rVV10": 10.1, "HSE06-D3(BJ)": 9.8, "rev-vdW-DF2": 9.3, "RPBE": null, "ωB97M-V on a cluster": 9.8}, "spread_in_decades": 0.8}]}]}, "notes": ["Where two minima follow each other on the path, the saddle between them wasn't located. They can differ in conformation or in bonding.", "A separate search over sites and conformers found no product of this equation alone that lies more than 0.05 eV below this path's."], "states": {"about": "All of these are r²SCAN+rVV10's, unless a key names another method. An atom's number is its place in the cell, and a bonded neighbour is any atom within about 1.3 times the sum of the covalent radii, which at a saddle can be a mere contact. Energies count from the surface before the step, with any arriving gas far away. An imaginary wavenumber is from DFT's curvature along a direction that the optimiser's model gave, so its size is roughly a lower limit. Stiff vibrations are the harmonic ones above 1300 cm⁻¹, of the atoms around the reacting bonds alone. A slab's gap and edges are those of the whole thin slab at its k-points, surface states and underside included, so they aren't the material's own. Those points omit Γ, so they can overstate even the slab's gap, and serve only to compare states. Where a molecule has no bound empty level, its LUMO is a state of its box. The dipole is the whole cell's, and is positive where its positive end is on top. Bader's charges are left out where their basins were doubtful, and on a slab with covalent bonds between like atoms, where their signs can mislead. Hirshfeld's are on another scale, and are usually several times smaller. ", "in_order": [{"state": "the surface before the step", "is": "a minimum", "lengths_Å": {"Ge46–Cl64": 2.16}, "bonded_neighbours_Å": {"Ge46": "Cl64 2.16, Ge39 2.44, Ge40 2.44, Ge37 2.44", "Cl64": "Ge46 2.16"}, "hirshfeld_charges_e": {"Ge46": 0.11, "Cl64": -0.1}, "gap_eV": {"r²SCAN+rVV10": 1.37, "HSE06-D3(BJ)": 1.72}, "band_edges_from_the_vacuum_eV": {"r²SCAN+rVV10": {"highest_filled": -6.27, "lowest_empty": -4.91}, "HSE06-D3(BJ)": {"highest_filled": -6.53, "lowest_empty": -4.81}}, "dipole_e_Å": -1.18}, {"state": "the arriving gas", "is": "a molecule of NH₃", "lengths_Å": {"N73–H74": 1.01}, "stiff_vibrations_per_cm": [1663, 1665, 3449, 3570, 3574], "bonded_neighbours_Å": {"N73": "H75 1.01, H74 1.01, H76 1.01", "H74": "N73 1.01"}, "hirshfeld_charges_e": {"N73": -0.3, "H74": 0.1}, "homo_lumo_gap_eV": {"r²SCAN+rVV10": 6.21, "HSE06-D3(BJ)": 6.75}}, {"state": "the adsorbed complex", "is": "a minimum off the path, the lowest that was found with the gas whole, which may lie at another site", "energy_eV": -0.14, "lengths_Å": {"N73–H74": 1.01, "N73–Cl68": 3.17, "H76–Cl65": 3.02}, "stiff_vibrations_per_cm": [1653, 1656, 3440, 3562, 3569], "bonded_neighbours_Å": {"Cl65": "Ge47 2.17", "Cl68": "Ge50 2.16", "N73": "H75 1.01, H74 1.01, H76 1.01", "H74": "N73 1.01", "H76": "N73 1.01"}, "hirshfeld_charges_e": {"Cl65": -0.09, "Cl68": -0.07, "N73": -0.3, "H74": 0.08, "H76": 0.08}, "gap_eV": {"r²SCAN+rVV10": 1.37, "HSE06-D3(BJ)": 1.72}, "dipole_e_Å": -1.16}, {"state": "the path's start", "is": "a minimum", "energy_eV": 0.06, "lengths_Å": {"Ge46–N73": 3.21, "Cl64–H74": 2.66, "N73–H74": 1.01, "Ge46–Cl64": 2.17}}, {"state": "saddle 1", "is": "a saddle", "energy_eV": 0.11, "lengths_Å": {"Ge46–N73": 2.6, "Cl64–H74": 2.64, "N73–H74": 1.02, "Ge46–Cl64": 2.2}, "angles_deg": {"H74–N73–Ge46": 98, "Cl64–Ge46–N73": 71, "N73–H74–Cl64": 89, "Ge46–Cl64–H74": 73}, "stiff_vibrations_per_cm": [1612, 1624, 3434, 3550, 3555], "bonded_neighbours_Å": {"Ge46": "Cl64 2.20, Ge40 2.45, Ge37 2.45, Ge39 2.48", "Cl64": "Ge46 2.20", "N73": "H75 1.01, H74 1.02, H76 1.02", "H74": "N73 1.02"}, "hirshfeld_charges_e": {"Ge46": 0.14, "Cl64": -0.09, "N73": -0.24, "H74": 0.09}, "gap_eV": {"r²SCAN+rVV10": 1.33, "HSE06-D3(BJ)": 1.69}, "dipole_e_Å": -0.94}, {"state": "intermediate 1", "is": "a minimum", "energy_eV": 0.08, "lengths_Å": {"Ge46–N73": 2.25, "Cl64–H74": 2.66, "N73–H74": 1.02, "Ge46–Cl64": 2.24}}, {"state": "saddle 2", "is": "a saddle", "energy_eV": 0.36, "lengths_Å": {"Ge46–N73": 2.04, "Cl64–H74": 2.57, "N73–H74": 1.02, "Ge46–Cl64": 2.75}, "angles_deg": {"H74–N73–Ge46": 107, "Cl64–Ge46–N73": 69, "N73–H74–Cl64": 90, "Ge46–Cl64–H74": 57}, "stiff_vibrations_per_cm": [1327, 1539, 1595, 3350, 3461, 3482], "bonded_neighbours_Å": {"Ge46": "N73 2.04, Ge39 2.44, Ge40 2.45, Ge37 2.45, Cl64 2.75", "Cl64": "Ge39 2.71, Ge46 2.75", "N73": "H74 1.02, H76 1.02, H75 1.02, Ge46 2.04", "H74": "N73 1.02"}, "hirshfeld_charges_e": {"Ge46": 0.16, "Cl64": -0.25, "N73": -0.15, "H74": 0.12}, "gap_eV": {"r²SCAN+rVV10": 1.31, "HSE06-D3(BJ)": 1.67}, "dipole_e_Å": -0.93, "other_bonds_since_the_reactants": "Ge39–Cl64 formed"}, {"state": "intermediate 2", "is": "a minimum", "energy_eV": -0.03, "lengths_Å": {"Ge46–N73": 2.02, "Cl64–H74": 2.67, "N73–H74": 1.02, "Ge46–Cl64": 3.5}, "other_bonds_since_the_reactants": "Ge39–Cl64 formed, and Ge30–Ge39 parted"}, {"state": "intermediate 3", "is": "a minimum", "energy_eV": -0.06, "lengths_Å": {"Ge46–N73": 2.01, "Cl64–H74": 2.12, "N73–H74": 1.03, "Ge46–Cl64": 3.52}, "stiff_vibrations_per_cm": [1337, 1590, 1593, 3179, 3293, 3325], "bonded_neighbours_Å": {"Ge46": "N73 2.01, Ge40 2.44, Ge37 2.44, Ge39 2.46", "Cl64": "Ge39 2.26", "N73": "H75 1.03, H76 1.03, H74 1.03, Ge46 2.01", "H74": "N73 1.03"}, "hirshfeld_charges_e": {"Ge46": 0.14, "Cl64": -0.13, "N73": -0.15, "H74": 0.1}, "gap_eV": {"r²SCAN+rVV10": 1.34, "HSE06-D3(BJ)": 1.68}, "dipole_e_Å": -0.74, "other_bonds_since_the_reactants": "Ge39–Cl64 formed, and Ge30–Ge39 parted"}, {"state": "saddle 3", "is": "a saddle", "energy_eV": 0.54, "lengths_Å": {"Ge46–N73": 1.9, "Cl64–H74": 1.5, "N73–H74": 1.31, "Ge46–Cl64": 3.92}, "angles_deg": {"H74–N73–Ge46": 112, "Cl64–Ge46–N73": 42, "N73–H74–Cl64": 178, "Ge46–Cl64–H74": 28}, "stiff_vibrations_per_cm": [1549, 3390, 3467], "bonded_neighbours_Å": {"Ge46": "N73 1.90, Ge40 2.43, Ge37 2.43, Ge39 2.46", "Cl64": "H74 1.50", "N73": "H76 1.02, H75 1.02, H74 1.31, Ge46 1.90", "H74": "N73 1.31, Cl64 1.50"}, "hirshfeld_charges_e": {"Ge46": 0.16, "Cl64": -0.31, "N73": -0.19, "H74": 0.04}, "gap_eV": {"r²SCAN+rVV10": 1.37, "HSE06-D3(BJ)": 1.73}, "dipole_e_Å": -1.43}, {"state": "the path's end", "is": "a minimum", "energy_eV": 0.31, "lengths_Å": {"Ge46–N73": 1.86, "Cl64–H74": 1.31, "N73–H74": 1.89, "Ge46–Cl64": 4.83}, "stiff_vibrations_per_cm": [1551, 2484, 3412, 3495], "bonded_neighbours_Å": {"Ge46": "N73 1.86, Ge40 2.44, Ge39 2.44, Ge37 2.45", "Cl64": "H74 1.31", "N73": "H76 1.02, H75 1.02, Ge46 1.86", "H74": "Cl64 1.31"}, "hirshfeld_charges_e": {"Ge46": 0.15, "Cl64": -0.17, "N73": -0.25, "H74": 0.05}, "gap_eV": {"r²SCAN+rVV10": 1.39, "HSE06-D3(BJ)": 1.74}, "dipole_e_Å": -1.37}, {"state": "the surface after the step", "is": "a minimum", "lengths_Å": {"Ge46–N73": 1.83}, "stiff_vibrations_per_cm": [1549, 3457, 3551], "bonded_neighbours_Å": {"Ge46": "N73 1.83, Ge40 2.43, Ge39 2.44, Ge37 2.45", "N73": "H75 1.02, H76 1.02, Ge46 1.83"}, "hirshfeld_charges_e": {"Ge46": 0.15, "N73": -0.28}, "gap_eV": {"r²SCAN+rVV10": 1.39, "HSE06-D3(BJ)": 1.74}, "band_edges_from_the_vacuum_eV": {"r²SCAN+rVV10": {"highest_filled": -6.07, "lowest_empty": -4.69}, "HSE06-D3(BJ)": {"highest_filled": -6.34, "lowest_empty": -4.6}}, "dipole_e_Å": -1.03}, {"state": "the leaving gas", "is": "a molecule of HCl", "lengths_Å": {"Cl64–H74": 1.28}, "stiff_vibrations_per_cm": [2976], "bonded_neighbours_Å": {"Cl64": "H74 1.28", "H74": "Cl64 1.28"}, "hirshfeld_charges_e": {"Cl64": -0.11, "H74": 0.11}, "homo_lumo_gap_eV": {"r²SCAN+rVV10": 7.79, "HSE06-D3(BJ)": 8.31}}]}, "structures": {"about": "Positions in Å of the reacting groups and the atoms that hold them, with the vacuum along +z. The minima and saddles are r²SCAN+rVV10's. The slab is periodic in its plane, so two bonded atoms may be printed a cell apart.", "the path's start": "Ge37 2.02 8.08 14.14; Ge39 4.01 4.61 14.01; Ge40 6.00 8.08 14.15; Ge46 4.01 6.87 14.88; Cl64 4.01 6.28 16.98; N73 4.02 9.24 17.06; H74 4.83 8.77 17.45; H75 4.02 10.18 17.44; H76 3.21 8.77 17.44", "saddle 1": "Ge37 2.01 8.10 14.14; Ge39 4.01 4.73 14.05; Ge40 6.00 8.11 14.15; Ge46 4.01 7.00 15.04; Cl64 4.02 5.97 16.98; N73 4.00 8.78 16.93; H74 4.82 8.45 17.43; H75 4.00 9.79 17.02; H76 3.19 8.44 17.43", "saddle 2": "Ge37 2.02 8.11 14.04; Ge39 4.01 4.68 14.42; Ge40 5.99 8.11 14.04; Ge46 4.01 7.04 15.00; Cl64 4.00 5.24 17.07; N73 4.00 8.00 16.80; H74 4.82 7.67 17.31; H75 4.00 9.02 16.78; H76 3.18 7.67 17.31", "saddle 3": "Ge37 1.99 8.10 14.00; Ge39 4.00 4.66 14.32; Ge40 6.00 8.10 14.00; Ge46 4.00 7.05 14.88; Cl64 4.00 5.06 18.25; N73 4.00 7.43 16.74; H74 4.01 6.34 17.47; H75 4.82 7.98 17.00; H76 3.18 7.98 17.01", "the path's end": "Ge37 2.04 8.05 14.03; Ge39 4.02 4.63 14.09; Ge40 6.01 8.06 14.07; Ge46 4.02 6.92 14.92; Cl64 5.43 6.05 19.45; N73 4.04 6.94 16.78; H74 5.08 6.26 18.21; H75 4.11 7.90 17.12; H76 3.17 6.56 17.15"}, "notes_on_the_results": {"doubts": ["By intermediate 2, Ge30–Ge39 parted too. The equation doesn't show that, and the energies include it."]}, "run_times": ["search for the step's paths with the learned potential PET-MAD and D3(BJ) (76 atoms): 3,492 s on 16 vCPUs (AMD EPYC).", "starts for a second search with the learned potential PET-MAD and D3(BJ) (76 atoms): 206 s on 8 vCPUs (AMD EPYC).", "searches for saddles and their ends with a learned potential, and not DFT (76 atoms): 140 s on one shared H100.", "single points on a second search's paths with the learned potential PET-MAD and D3(BJ) (76 atoms): 47 s on 4 vCPUs (AMD EPYC).", "search for the lowest product with the learned potential PET-MAD and D3(BJ) (76 atoms): 245 s on 16 vCPUs (AMD EPYC).", "first guesses at the step's saddles with the learned potential PET-MAD and D3(BJ) (76 atoms): 252 s on 16 vCPUs (AMD EPYC).", "relaxations with a learned potential, and not DFT (74 atoms): 34 s on one shared H100.", "checks of the proposed structures with the learned potential PET-MAD and D3(BJ) (76 atoms): 27 s on 8 vCPUs (AMD EPYC).", "single points of a molecule or a capped cluster in HSE06-D3(BJ), ωB97M-V, r²SCAN+rVV10, in a triple-zeta basis, in PySCF, 8 runs (35 to 39 atoms): 526 to 794 s each on 32 vCPUs (AMD EPYC, Intel Xeon).", "single points of a molecule or a capped cluster in HSE06-D3(BJ), ωB97M-V, r²SCAN+rVV10, in a triple-zeta basis, in PySCF, 2 runs (2 to 4 atoms): 9 to 16 s each on 8 vCPUs (AMD EPYC)."]}